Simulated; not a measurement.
{"formula": "Ag2BeSiO4", "space_group": "Pca2_1", "property": "relaxed structure and formation energy", "method": {"name": "r²SCAN", "program": "dft", "known_error": "On oxides and halides in our tests, it missed measured formation enthalpies by 0.07 eV per atom and volumes by 1% on average. Its competing phases and elements may have used any of our builds. Put on one zero, their energies agreed within 0.13 meV per atom in nine of ten, but about one magnetic run in fifty ended in another state."}, "notes": ["The hull is built from a list of measured and predicted phases of these elements, in the same method. Most of those were relaxed by a learned potential and then loosely by DFT, which in a few left the potential's cell as it was.", "In our tests the cohesive energies of 22 transition metals missed by 0.4 eV per atom on average, and a compound carries its elements' errors in proportion.", "A label such as Ag1 counts that element's sites, in the structure's order.", "The formation energy is relative to fcc Ag, hcp Be, diamond Si and O₂ molecules.", "Our list of phases has no other structure of this formula, so none was compared.", "The relaxed crystal is itself among the listed phases, one from the Materials Project.", "r²SCAN puts Cu's and Ag's filled d levels too high, so such a compound's gap is typically 0.8 to 1.5 eV too narrow, and can close."], "structure": {"cell": {"a": 10.041, "b": 4.912, "c": 14.408}, "sites": [["Ag", "4a", 0.0056, 0.0174, 0], ["Ag", "4a", 0.0073, 0.5003, 0.3813], ["Ag", "4a", 0.2433, 0.0108, 0.6297], ["Ag", "4a", 0.2401, 0.5018, 0.7493], ["Be", "4a", 0.0053, 0.0327, 0.2505], ["Be", "4a", 0.2393, 0.4909, 0.5057], ["Si", "4a", 0.0095, 0.5334, 0.1312], ["Si", "4a", 0.2435, -0.0077, 0.8766], ["O", "4a", 0.0078, 0.7884, 0.6554], ["O", "4a", 0.0079, 0.2879, 0.7258], ["O", "4a", 0.1046, 0.3717, 0.5564], ["O", "4a", 0.1145, 0.8709, 0.821], ["O", "4a", 0.1496, 0.1018, 0.2996], ["O", "4a", 0.1578, 0.5905, 0.0876], ["O", "4a", 0.1959, 0.2441, 0.9434], ["O", "4a", 0.1938, 0.7468, 0.4393]], "relaxed_in": "r²SCAN", "before_relaxation": {"source": "a calculated one from the Materials Project", "space_group": "Pca2_1", "cell": {"a": 10.15, "b": 5.044, "c": 14.404}, "sites": [["Ag", "4a", 0.0037, 0.0189, 0], ["Ag", "4a", 0.0132, 0.5103, 0.375], ["Ag", "4a", 0.2362, 0.0199, 0.6252], ["Ag", "4a", 0.2359, 0.5238, 0.7501], ["Be", "4a", 0.0158, 0.0252, 0.2482], ["Be", "4a", 0.2359, 0.5017, 0.5016], ["Si", "4a", 0.0156, 0.5258, 0.1274], ["Si", "4a", 0.2335, 0.0027, 0.8731], ["O", "4a", 0.0051, 0.7883, 0.655], ["O", "4a", 0.0065, 0.2878, 0.7205], ["O", "4a", 0.0937, 0.3939, 0.5465], ["O", "4a", 0.0939, 0.8915, 0.8276], ["O", "4a", 0.1665, 0.0849, 0.2869], ["O", "4a", 0.1666, 0.5809, 0.0889], ["O", "4a", 0.1999, 0.2641, 0.9382], ["O", "4a", 0.2007, 0.7643, 0.4368]]}}, "values": {"formation_energy_eV_per_atom": -1.918, "energy_above_hull_meV_per_atom": 26, "cohesive_energy_eV_per_atom": 5.11, "band_gap_eV": 1.23, "gap_is_direct": true, "least_direct_gap_eV": 1.23, "density_g_per_cm3": 5.92, "volume_Å3_per_atom": 11.1, "magnetic_order": "none", "dimensions_of_bonding": 3, "is_polar": true, "nearest_neighbours_Å": {"Be–O": 1.62, "Si–O": 1.63, "Ag–O": 2.35}, "neighbours": {"Ag1": "6 O (4 at 2.35 to 2.47 and 2 at 2.89 Å), 4 Ag at 2.92 to 3.14 Å and 2 Si at 2.98 and 3.04 Å [2 more O at 3.30 to 3.33 Å]", "Ag2": "6 O at 2.36 to 2.78 Å, 4 Ag at 2.92 to 3.17 Å and 2 Be at 2.94 and 2.97 Å", "Ag3": "10 O at 2.37 to 3.12 Å, 4 Be at 2.96 to 3.12 Å and 4 Ag at 2.96 to 3.14 Å [1 more O at 3.34 Å]", "Ag4": "10 O (4 at 2.37 to 2.58 and 6 at 2.90 to 3.23 Å), 4 Ag at 2.96 to 3.17 Å and 4 Si (2 at 3.03, 1 at 3.04 and 1 at 3.10 Å) [1 more O at 3.33 Å]", "Be1 and Be2": "4 O at 1.62 to 1.65 Å [BeO₄ tetrahedron]", "Si1 and Si2": "4 O at 1.63 to 1.64 Å [SiO₄ tetrahedron]", "O1, O3 and O6": "1 Si at 1.63 to 1.64 Å, 1 Be at 1.63 to 1.64 Å and 3 Ag at 2.35 to 2.89 Å", "O2, O4 and O7": "1 Be at 1.62 to 1.64 Å, 1 Si at 1.63 to 1.64 Å and 3 Ag (2 at 2.36 to 2.58 and 1 at 2.89 to 2.98 Å)", "O5": "1 Si at 1.63 Å, 1 Be at 1.65 Å and 3 Ag (1 at 2.37, 1 at 2.69 and 1 at 2.71 Å)", "O8": "1 Si at 1.63 Å, 1 Be at 1.64 Å and 2 Ag at 2.38 and 2.47 Å"}, "shortest_distances_of_other_pairs_Å": {"Be–Si": 2.99}, "lowest_mixture_of_other_formulas": [{"formula": "Ag4SiO4", "space_group": "P4_2/n", "share_of_atoms": 0.562, "formation_energy_eV_per_atom": -1.114, "structure_is_from": "the Materials Project"}, {"formula": "Be2SiO4", "space_group": "R-3", "share_of_atoms": 0.438, "formation_energy_eV_per_atom": -3.012, "structure_is_from": "the Materials Project"}], "energy_above_that_mixture_meV_per_atom": 26}, "notes_on_the_results": {"notes": ["DFT reaches this structure both by itself and after a learned potential has taken the relaxation's first steps. No distortion of lower symmetry was looked for, except any that an order of spins or orbitals brings, so the crystal may be unstable against one.", "Through its 6 to 10 O, each Ag shares faces with 2 to 4 Ag, 0 to 2 Be and 0 to 2 Si, edges with 0 to 2 Ag, 0 to 4 Be and 0 to 4 Si, and corners with 8 to 16 Ag, 0 to 6 Be and 0 to 6 Si. Through its 4 O, each Be shares a face with 1 Ag, edges with 4 Ag, and corners with 5 Ag and 4 Si. Through its 4 O, each Si shares a face with 1 Ag, edges with 4 Ag, and corners with 5 Ag and 4 Be.", "No lower state came from starting with parallel or opposed spins.", "The band gap is direct, at Γ."]}, "run_times": {"relaxation_and_ground_state": ["The learned potential PET-MAD, first guess at the structure, which DFT may not use (64 atoms): 23 s on 4 vCPUs (AMD EPYC).", "r²SCAN single point, 5 runs (64 atoms): from 30 s (8 k-points, light settings) to 1.8 min (60 k-points) on 4 vCPUs, summing to 5.9 min.", "r²SCAN relaxation (64 atoms, 16 k-points, 5 steps): 5 s on one H100 GPU.", "r²SCAN relaxation (64 atoms, 8 k-points, 6 steps): 90 s on 4 vCPUs (Intel Xeon Platinum 8488C).", "r²SCAN single point with band energies (64 atoms, 16 k-points, bands at 36 k-points): 4 s on one H100 GPU.", "r²SCAN single point with band energies (64 atoms, 16 k-points, bands at 4 k-points): 35 s on 4 vCPUs (AMD EPYC 9R45).", "Together these used 34 vCPU-minutes and 9 s of an H100."]}}